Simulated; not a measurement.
{"formula": "CeNiNpO6", "space_group": "P-31c", "property": "electric field gradients and quadrupole couplings", "method": {"name": "r²SCAN+U (U = 1 eV on Ce, 2.4 eV on Ni and 1 eV on Np)", "program": "our DFT code", "known_error": "In our tests on 74 crystals, none a known magnet or with a U, 83 quadrupole couplings lay typically 10% from the measured ones, but small ones can be far off, and in four salts with nearly degenerate d orbitals Fe's Mössbauer splittings were mostly 1.6 to 3 times too large."}, "notes": ["The gradients are for atoms at rest. Vzz is the tensor's principal value of largest size. A coupling is the size of eQVzz/h, for the isotope's tabulated quadrupole moment Q (Stone, IAEA, INDC(NDS)-0833, 2021).", "Spin–orbit coupling is left out, which can move the gradients at and beside Ce and Np. In our tests it moved some heavy elements' by next to nothing, and Bi's in Bi₂Se₃ by over half.", "The gradient at Ni is less sure than the known error says. In our repeats of gradients over 0.3 × 10²¹ V/m² that passed our other checks, our DFT code's and VASP's sizes differed by over a quarter at 17 of 48 sites of Ni and 12 of 44 of Ir, against 4% of all others.", "The gradients are those of the magnetic state, whose order, uneven filling of the orbitals or slight distortion can give a site a gradient or an asymmetry that the structure's symmetry forbids. Where it makes a site's atoms differ, the largest is given. An NQR line leaves out the hyperfine field of that order, which would split it.", "The remaining notes are on the crystal's structure and ground state.", "The ground state's moments on neptunium are the spins alone, without the orbital moments that spin–orbit coupling brings. The real moments on neptunium, and their order, may be quite different, or they may vanish.", "In our tests on oxides, the gap in r²SCAN with a U missed measured ones by 0.5 eV on average, and was about as often too wide as too narrow.", "With spin–orbit coupling a gap in r²SCAN+U is usually too narrow, so it needn't be nearer the real one than the gap without.", "r²SCAN+U can choose the wrong magnetic order, or give one to a crystal that really has none."], "caution": "The crystal's structure or ground state is in some doubt; see the notes after the results.", "values": {"sites": {"Ce": {"Vzz_1e21_V_per_m2": null}, "Ni": {"Vzz_1e21_V_per_m2": -0.73, "asymmetry": 0.0, "isotope": "61Ni", "quadrupole_coupling_size_MHz": 2.86, "highest_NQR_line_MHz": 1.43}, "Np": {"Vzz_1e21_V_per_m2": null}, "O": {"Vzz_1e21_V_per_m2": -3.6, "asymmetry": 0.04, "Vzz_axis": "at 87° to its shortest bond (to Np)", "isotope": "17O", "quadrupole_coupling_size_MHz": 2.23, "highest_NQR_line_MHz": 0.668}}}, "structure": {"cell": {"a": 5.268, "c": 10.033}, "sites": [["Ce", "2b", 0, 0, 0], ["Ni", "2c", "1/3", "2/3", 0.25], ["Np", "2d", "2/3", "1/3", 0.25], ["O", "12i", 0.0012, 0.3464, 0.6362]], "relaxed_in": "r²SCAN+U (U = 1 eV on Ce, 2.4 eV on Ni and 1 eV on Np)", "starting_structure": "a calculated one from the Alexandria database"}, "ground_state": {"method": "r²SCAN+U", "program": "our DFT code", "energy_above_hull_meV_per_atom": 54, "magnetic_order": "ferrimagnetic", "kind_of_order_is_decided_in_this_method": false}, "notes_on_the_results": {"notes": ["In 10²¹ V/m², Vzz comes out as −8.53 (asymmetry 0.00) at Ce and +10.2 (asymmetry 0.00) at Np. That isn't given as a value, since the f shell may be partly filled, and this calculation can't be relied on for which of its orbitals are filled.", "Among the atoms of O, Vzz lies along 6 different directions.", "By Löwdin's projections, O's p orbital along the axis of Vzz holds 1.67 electrons, and the two across it 1.57 each on average. These counts move charge from anions to cations, so they compare only between sites with like neighbours, and to about 0.03 electron. In our tests an imbalance of under 0.2 electron followed the gradient poorly.", "The remaining notes are on the crystal's structure and ground state.", "The magnetic order is undecided, since the lowest states are too close to rank with confidence.", "The gap depends on the order: in r²SCAN+U and on the same k-points, another state, with opposed spins and no net moment, has a gap that is 0.05 eV wider.", "The electrons with a U may settle in several states, and this is the lowest that a search found in this cell."]}, "run_times": {"this_property": ["Our DFT code, r²SCAN+U single point with electric field gradients (18 atoms, 196 k-points, spin-polarised): 47 s on 16 vCPUs (Intel Xeon).", "Our DFT code, r²SCAN+U single point (18 atoms, 196 k-points, spin-polarised): 39 s on 16 vCPUs (Intel Xeon).", "Together these used 23 vCPU-minutes."]}}